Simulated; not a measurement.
{"formula": "NaPu2Cl6", "space_group": "P4_2/mnm", "property": "band gap", "method": {"name": "HSE06, without phonons or spin–orbit coupling", "program": "dft", "known_error": "We have no test on such magnets, and in our tests on four magnetic dioxides of actinides HSE06 missed the measured gap by 0.3 eV on average."}, "notes": ["The least direct gap is taken within one spin.", "Spin–orbit coupling, which is left out, splits the 5f bands of plutonium, and may change this gap markedly.", "HSE06 with spin–orbit coupling isn't set up here for magnets.", "The remaining notes are on the crystal's structure and ground state.", "A partly filled 5f shell has several states in r²SCAN, and a calculation can end in one that is up to 0.1 eV per atom above the lowest, with another gap and another ranking of the magnetic orders. In our tests, r²SCAN put plutonium's dihalides, Pu₂Cl₅ and Pu₂Br₅ 50 to 150 meV per atom below mixtures of the metal and the trihalide. That is doubtful, since a study of the phase diagram of Pu and PuCl₃ found no lower chloride (Los Alamos report LADC-5728).", "r²SCAN puts the filled 5f levels of plutonium too high and the empty ones too low, so the real gap may be much wider than r²SCAN's, as it was by 1.5 to 2 eV in our tests of three dioxides.", "The ground state's two gaps alone don't show whether spin–orbit coupling has inverted the bands.", "r²SCAN+rVV10 can choose the wrong magnetic order, or give one to a crystal that really has none."], "caution": "The crystal's structure or ground state is in some doubt; see the notes after the results.", "values": {"band_gap_eV": 0.36, "gap_type": "indirect, but nearly direct", "valence_top_at": "M", "conduction_bottom_at": "Γ", "least_direct_gap_eV": 0.38, "least_direct_gap_at": "M", "band_gap_with_spin_orbit_eV": null}, "structure": {"cell": {"a": 6.461, "c": 12.815}, "sites": [["Na", "2a", 0, 0, 0], ["Pu", "4e", 0, 0, 0.3344], ["Cl", "4f", 0.3021, 0.3021, 0], ["Cl", "8j", 0.3036, 0.3036, 0.3347]], "relaxed_in": "r²SCAN+rVV10", "starting_structure": "a calculated one from the Alexandria database"}, "ground_state": {"method": "r²SCAN+rVV10", "program": "dft", "energy_above_hull_meV_per_atom": 99, "band_gap_eV": 0.12, "band_gap_with_spin_orbit_eV": 0.19, "magnetic_order": "ferromagnetic"}, "notes_on_the_results": {"notes": ["Both edges belong to the majority spin.", "The remaining notes are on the crystal's structure and ground state.", "The crystal lies 99 meV per atom above another structure of this formula, one from our own calculations in space group P-3.", "The ground state's moments on plutonium are the spins alone, without the orbital moments that spin–orbit coupling brings. The real moments on plutonium, and their order, may be quite different, or they may vanish."]}, "run_times": {"this_property": ["HSE06 single point with band energies, 2 runs (18 atoms, 18 k-points, spin-polarised): 6.7 min (bands at 5 k-points) and 7.0 min (bands at 3 k-points) on 16 vCPUs (Intel Xeon).", "HSE06 single point with band energies (18 atoms, 18 k-points, bands at 5 k-points, spin-polarised): 15 min on 32 vCPUs (Intel Xeon).", "PBEsol+U single point, 2 runs (18 atoms, 8 k-points, spin-polarised): 28 to 31 s each on 4 vCPUs (Intel Xeon).", "PBEsol+U search for the lowest filling of the orbitals (18 atoms, 8 k-points, spin-polarised, light settings): 6.2 min on 4 vCPUs (Intel Xeon).", "Together these used 12 vCPU-hours."]}}